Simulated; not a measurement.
{"formula": "RhRuO4", "space_group": "Cmmm", "property": "Mössbauer parameters", "of": {"nucleus": "99Ru"}, "method": {"name": "r²SCAN", "program": "dft", "known_error": "In our tests its isomer shifts missed 11 measured ones by 0.06 mm/s on average, of a range of 1.9."}, "notes": ["The parameters are for atoms at rest. Velocities are for the γ ray of 89.4 keV. The coupling is eQVzz, for the excited level's tabulated quadrupole moment Q of +231 mb (Stone, IAEA, INDC(NDS)-0833, 2021).", "The hyperfine field rests on the calculated magnetic order, leaves out its orbital and dipolar parts, which can be as large, and isn't given as a value. In our tests on two oxides, with parallel spins, it was 0.9 and 2.9 times the measured one.", "The isomer shift is against Ru metal, from the density at the nucleus by a straight line that is fitted to the measured shifts of 11 sites. Four of those are complex ions, which we calculated in salts of our own choice. We haven't compared this nucleus's calculated couplings with measured ones.", "The gradients are those of the magnetic state, whose order, uneven filling of the orbitals or slight distortion can give a site a gradient or an asymmetry that the structure's symmetry forbids.", "The gradient at Ru depends on how its open d shell is filled, which spin–orbit coupling, left out here, can change. In our tests on four salts of Fe with nearly degenerate d orbitals, the splittings were mostly 1.6 to 3 times too large.", "The remaining notes are on the crystal's structure and ground state.", "Without a U, r²SCAN can turn an insulating oxide or halide with moments into a metal.", "r²SCAN can give a metal moments that are too large, or that the real one lacks, and can choose the wrong order."], "caution": "The crystal's structure or ground state is in some doubt; see the notes after the results.", "structure": {"cell": {"a": 6.305, "b": 6.386, "c": 3.1}, "sites": [["Rh", "2a", 0, 0, 0], ["Ru", "2c", 0.5, 0, 0.5], ["O", "4h", 0.1979, 0, 0.5], ["O", "4i", 0, 0.3099, 0]], "relaxed_in": "r²SCAN", "starting_structure": "a calculated one from the Open Quantum Materials Database"}, "values": {"sites": {"Ru": {"isomer_shift_mm_per_s": -0.1, "quadrupole_coupling_mm_per_s": -1.21, "Vzz_1e21_V_per_m2": -15.7, "asymmetry": 0.67, "Vzz_axis": "along c", "contact_hyperfine_field_T": null}}}, "ground_state": {"method": "r²SCAN", "program": "dft", "energy_above_hull_meV_per_atom": 0, "magnetic_order": "antiferromagnetic"}, "notes_on_the_results": {"notes": ["At Ru the calculation gives a contact hyperfine field of size 12.9 T.", "By Löwdin's projections, Ru's d orbitals hold 6.21 electrons, and dxy + dx²−y² − (dxz + dyz)/2 − dz² is −0.27, with z along the axis of Vzz. These counts move charge from anions to cations, so they compare only between sites with like neighbours, and to about 0.03 electron. A positive imbalance makes Vzz more positive, but uneven p orbitals, which aren't counted, often outweigh it.", "The remaining notes are on the crystal's structure and ground state.", "The ground state leaves out spin–orbit coupling, which is strong on Ru, and can change or remove the moments, and with them the order and any gap."]}, "run_times": {"this_property": ["r²SCAN single point with electric field gradients, 2 runs (12 atoms, spin-polarised): 19 s (9×9×9 k-mesh) and 26 s (1,536 k-points) on 16 vCPUs (AMD EPYC).", "r²SCAN single point (12 atoms, 720 k-points, spin-polarised): 31 s on 16 vCPUs (AMD EPYC).", "Together these used 20 vCPU-minutes."]}}